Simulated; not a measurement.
{"formula": "PbTe2", "space_group": "Pnnm", "property": "electric field gradients and quadrupole couplings", "method": {"name": "r²SCAN+rVV10", "program": "dft", "known_error": "In our tests on 74 crystals, 83 quadrupole couplings of various elements lay typically 10% from the measured ones, and within 25% four times in five, though small ones can be far off."}, "notes": ["The gradients are for atoms at rest. Vzz is the tensor's principal value of largest size.", "Spin–orbit coupling is left out, which can move the gradients at and beside Pb and Te. In our tests it moved some heavy elements' by next to nothing, and Bi's in Bi₂Se₃ by over half.", "We haven't compared a gradient at Pb with measurement, so the known error doesn't cover it.", "The remaining notes are on the crystal's structure and ground state.", "Without spin–orbit coupling, the gap in r²SCAN+rVV10 of a compound of Pb, Bi or Po can be far wider than the real one, as it is in PbTe and Bi₂Te₃.", "With spin–orbit coupling a gap in r²SCAN+rVV10 is usually too narrow, so it needn't be nearer the real one than the gap without."], "structure": {"cell": {"a": 6.124, "b": 7.969, "c": 4.711}, "sites": [["Pb", "2a", 0, 0, 0], ["Te", "4g", 0.1666, 0.3838, 0]], "relaxed_in": "r²SCAN+rVV10", "starting_structure": "a calculated one from the Alexandria database"}, "values": {"sites": {"Pb": {"Vzz_1e21_V_per_m2": 4.8, "asymmetry": 0.39, "Vzz_axis": "at 55° to its shortest bond (to Te)"}, "Te": {"Vzz_1e21_V_per_m2": 67.3, "asymmetry": 0.22}}}, "ground_state": {"method": "r²SCAN+rVV10", "program": "dft", "energy_above_hull_meV_per_atom": 108, "magnetic_order": "none"}, "notes_on_the_results": {"notes": ["By Löwdin's projections, Pb's p orbital along the axis of Vzz holds 0.59 electrons, and the two across it 0.62 each on average. These counts move charge from anions to cations, so they compare only between sites with like neighbours, and to about 0.03 electron. In our tests an imbalance of under 0.2 electron followed the gradient poorly.", "The remaining notes are on the crystal's structure and ground state.", "Another structure of this formula, one built by analogy with a form of PbSe₂, in space group I4/mcm, lies 58 meV per atom below the crystal."]}, "run_times": {"this_property": ["r²SCAN+rVV10 single point with electric field gradients (6 atoms, 168 k-points): 14 s on 4 vCPUs (AMD EPYC).", "r²SCAN+rVV10 single point (6 atoms, 168 k-points): 14 s on 4 vCPUs (AMD EPYC).", "Together these used 1.9 vCPU-minutes."]}}